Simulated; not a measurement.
{"formula": "LiPdIn2", "space_group": "Fm-3m", "property": "phonon-limited electrical resistivity", "method": {"name": "Harmonic phonons and their coupling to the electrons by linear response in r²SCAN, without spin–orbit coupling, and then the Boltzmann equation, whose result our own script scales to the converged plasma energy", "program": "dft", "known_error": "In our tests it gave 0.35 to 1.6 times the measured resistivities of 37 compounds, and typically 0.85 times."}, "notes": ["The mesh of phonons stands for a supercell 14 Å wide. The electrons' smearing of 0.4 eV, with which the phonons were calculated, can hide a weak charge-density wave. For the sums over the Fermi surface, the phonons and their coupling were interpolated onto a much denser mesh.", "The wire is a square one along an edge of the cubic cell, whose walls scatter every electron diffusely. Wires in other directions may differ: in our two tests on cubic metals, they gave up to 7% more in NiAl, and about twice as much in ReO₃.", "In our tests on 20 superconductors, λ in r²SCAN was typically 1.5 times the value inferred from experiment."], "structure": {"cell": {"a": 6.553}, "sites": [["Li", "4a", 0, 0, 0], ["Pd", "4b", 0.5, 0.5, 0.5], ["In", "8c", 0.25, 0.25, 0.25]], "relaxed_in": "r²SCAN", "starting_structure": "a calculated one from the Materials Project"}, "values": {"resistivity_300K_microohm_cm": 9.6, "resistivity_rise_300K_percent_per_K": 0.35, "resistivity_77K_microohm_cm": 2.0, "resistivity_of_8nm_wire_along_best_of_three_axes_300K_microohm_cm": 21, "current_weighted_mean_free_path_300K_nm": 14, "drude_lifetime_300K_fs": 10, "electronic_thermal_conductivity_by_wiedemann_franz_300K_W_per_m_K": 76, "plasma_energy_eV": 7.0, "root_mean_square_fermi_speed_1e6_m_per_s": 1.14, "states_of_both_spins_at_fermi_level_per_eV_per_atom": 0.26, "electron_phonon_coupling_lambda": 0.4, "transport_electron_phonon_coupling": 0.41, "phonon_energy_below_which_half_of_the_transport_coupling_lies_meV": 9.0, "phonon_energy_below_which_half_of_the_resistivity_at_77K_lies_meV": 7.5}, "ground_state": {"method": "r²SCAN", "program": "dft", "energy_above_hull_meV_per_atom": 7, "magnetic_order": "none"}, "notes_on_the_results": {"notes": ["In μΩ cm, the resistivity is 1207 times the transport coupling, λ_tr, over the square of the plasma energy in eV, times 0.98 for how fully 300 K excites the phonons, and times 0.98 for the rest: the current favours the states that scatter least, and the bands change within kT of the Fermi level. The rise with temperature and the value at 77 K are by Ziman's formula, which at 77 K lay 10 to 80% above the full Boltzmann equation in our tests.", "The mean free path isn't scaled to the converged plasma energy, and its convergence with the mesh for the Fermi surface wasn't checked. With an eighth of the points on the mesh for the Fermi surface, the resistivity comes out 5% higher, and the wire's differs by 2%. That is usually mostly the coarser mesh's own error, and no error bar. The full mesh's density of states is within 3% of the converged one. The phonons' own mesh wasn't refined. The phonons were calculated directly at none of the wavevectors that would double the primitive cell, so an instability there could be missed."]}, "run_times": {"this_property": ["r²SCAN single point (4 atoms, 5×5×5 k-mesh): 4 s on 4 vCPUs (AMD EPYC).", "r²SCAN relaxation, 2 runs (4 atoms, 2 steps): 6 s (8×8×8 k-mesh) and 11 s (14×14×14 k-mesh) on 4 vCPUs (AMD EPYC).", "r²SCAN DFPT electron–phonon coupling with its ground state, Boltzmann resistivity and Eliashberg equations (4 atoms, 9×9×9 k-mesh, 3×3×3 q-mesh, 22×22×22 fine k- and q-mesh): 7.5 min on 16 vCPUs (AMD EPYC).", "Together these used 2.0 vCPU-hours."]}}